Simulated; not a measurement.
{"material": "amorphous Si at 2.285 g/cm³", "nominal_atomic_percent": {"Si": 100.0}, "how_its_cells_were_made": "Learned potentials (NEPs) cooled 6 melts of about 100 atoms (starting temperature 1800 to 2000 K) at 1.6 to 100 K/ps, at the stated density. Of several coolings of each, the amorphous one of lowest energy was annealed by the learned potential PET-MAD. The amorphous ones were 6 from NEP89. VASP, in r²SCAN+rVV10 without spin, then relaxed each glass's atoms at 0 K. Springs hindered gas molecules from forming while it was hot. The density is an input. So fast a quench leaves far more dangling bonds than a real film has, and the composition may really crystallise or unmix.", "cell": "Number 4 of 6. One cell's values scatter about the glass's.", "atoms_in_the_cell": {"Si": 100}, "structure": {"method": "A learned potential's quench, last relaxed in r²SCAN+rVV10 by our DFT code.", "cubic_cell_side_angstrom": 12.685, "positions_angstrom": {"Si": [[8.5, 4.0, 3.46], [2.39, 0.88, 5.02], [9.88, 11.76, 12.68], [2.46, 9.96, 0.54], [0.35, 5.73, 6.17], [5.44, 10.21, 11.39], [10.52, 1.21, 0.66], [2.22, 5.59, 7.64], [7.92, 9.23, 2.26], [6.0, 9.39, 8.19], [2.41, 10.47, 6.82], [11.33, 4.46, 0.43], [5.51, 1.77, 9.92], [8.11, 11.42, 1.48], [9.74, 10.55, 7.47], [1.53, 2.05, 1.29], [10.74, 4.58, 2.72], [12.63, 8.76, 9.31], [9.49, 10.98, 5.22], [10.73, 6.86, 2.65], [7.83, 6.58, 7.49], [12.26, 8.01, 5.78], [5.73, 8.45, 1.93], [6.37, 11.9, 0.02], [3.8, 11.03, 9.96], [2.08, 11.38, 11.45], [8.43, 2.26, 0.04], [3.94, 6.59, 11.8], [8.98, 3.32, 5.65], [8.7, 11.74, 10.52], [10.52, 1.04, 3.05], [9.13, 4.45, 12.3], [11.41, 11.91, 4.23], [9.54, 5.53, 6.31], [10.87, 7.08, 9.23], [1.74, 6.11, 10.91], [5.0, 4.07, 5.22], [12.38, 4.13, 4.41], [9.17, 7.65, 1.07], [1.43, 9.21, 5.0], [0.02, 10.76, 10.67], [10.8, 3.42, 8.95], [8.96, 9.26, 10.47], [9.15, 8.42, 8.28], [2.13, 6.17, 2.66], [11.89, 9.73, 7.36], [10.19, 7.33, 4.85], [3.54, 2.7, 4.04], [7.28, 2.48, 2.1], [11.4, 5.31, 7.71], [1.94, 7.54, 9.03], [8.57, 8.99, 4.57], [7.54, 12.21, 4.87], [5.55, 10.95, 5.04], [6.25, 6.45, 11.05], [0.49, 10.73, 3.4], [11.12, 2.27, 5.09], [10.55, 8.13, 11.93], [1.8, 12.64, 2.95], [7.42, 5.3, 9.37], [6.65, 5.36, 4.07], [0.03, 0.57, 5.72], [3.57, 9.24, 8.47], [9.07, 1.86, 8.24], [4.76, 12.65, 8.57], [1.66, 3.85, 3.14], [3.42, 11.19, 2.21], [12.34, 2.43, 12.48], [8.22, 0.55, 2.96], [6.71, 2.89, 6.48], [3.06, 7.62, 4.37], [7.57, 6.05, 0.35], [3.98, 6.05, 6.09], [11.51, 10.14, 12.57], [10.08, 12.49, 8.86], [1.92, 3.96, 9.76], [3.6, 3.34, 0.59], [4.57, 0.11, 1.06], [6.73, 8.62, 10.3], [4.43, 9.51, 3.53], [0.4, 9.5, 1.47], [6.63, 9.09, 5.97], [6.18, 6.85, 5.88], [6.88, 11.62, 8.52], [4.3, 8.7, 0.03], [12.4, 6.46, 12.33], [7.23, 0.81, 11.28], [12.67, 2.4, 10.08], [9.63, 5.14, 10.14], [12.36, 0.02, 9.38], [0.49, 11.71, 7.42], [3.61, 2.65, 11.01], [7.45, 0.66, 6.86], [3.83, 5.57, 1.17], [4.92, 2.16, 2.12], [0.2, 7.23, 1.79], [5.91, 6.12, 2.03], [7.05, 3.09, 8.76], [3.92, 12.16, 6.29], [2.8, 0.77, 12.26]]}}, "density": {"method": "It's an input.", "g_per_cm3": 2.29}, "pressure": {"method": "The static pressure at that density, in r²SCAN+rVV10 by our DFT code.", "known_error": "It was within 1.5 GPa of VASP's in 19 films. It depends on the quench, and isn't a prediction of a deposited film's stress.", "gpa": -0.1}, "thermal_conductivity": {"method": "Calculated by the harmonic theory of Allen and Feldman, in r²SCAN+rVV10 without spin, by our plane-wave PAW DFT code. That relaxed the cell's atoms again at its volume, to 0.003 eV/Å, and found its force constants by perturbation theory, at 500 eV and the k-point (¼, ¼, ¼). They were interpolated to 4×4×4 wavevectors. The long-ranged forces of the Born charges are left out in this cell, where the filled and empty levels at that k-point, which may be a defect's, lie within 0.5 eV, and the levels there are smeared by 0.05 eV. A mode's diffusivity sums its couplings to the others by the heat flux, and we gave that sum's delta function a Gaussian's standard deviation of 1.1 meV, which is four spacings of the lower half of the modes. The modes have Bose–Einstein statistics, and the structure is frozen at every temperature. Anharmonicity, the long free paths of sound waves, any electrons' heat and a film's interfaces are left out.", "known_error": "It failed its check, and can read far too low. For 17 films of silicon nitride, silicon and carbon at room temperature, it gave a median 0.7 of the measured value, and 0.4 to 1.0 for eight in ten. It told them apart no better than one constant does. Hydrogenated silicon came out at a third of the measured value, and a bulk diamond-like carbon at under a tenth. Three carbon films read 0.8 to 1.5 at room temperature, and 0.4 to 0.9 at 100 K.", "cautions": ["Some of these results are doubtful; see the notes after them."], "at_300_k_w_per_m_k": 0.797, "along_x_y_and_z_at_300_k_w_per_m_k": [0.842, 0.831, 0.719], "by_temperature_w_per_m_k": {"100 K": 0.488, "150 K": 0.637, "200 K": 0.72, "250 K": 0.768, "300 K": 0.797, "400 K": 0.83, "500 K": 0.846, "600 K": 0.855}, "notes_on_the_results": {"cautions": ["In this cell, halving or doubling the Gaussian changes the value at 300 K by 15%.", "In this cell, halving or doubling the Gaussian changes the value at 100 K by 21%."]}}, "run_times": ["r²SCAN+rVV10 relaxation, perturbation theory and Allen–Feldman sums in our DFT code (100 atoms): 1,565 s on 16 vCPUs (AMD EPYC)."]}